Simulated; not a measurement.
{"formula": "Ba3Sn2", "space_group": "P4_32_12", "property": "point defect", "of": {"defect": "Ge on Sn's site"}, "method": {"name": "HSE06 supercell at one k-point, with the atoms held where r²SCAN left them after a search in PBEsol, and corrected for its size", "program": "VASP 6.6.1, with our DFT code for the band gap and the permittivities, and pydefect 0.10.1 for the correction"}, "notes": ["Charges from +2 to −2 were calculated, in a supercell of 80 atoms whose images lie 13.4 Å apart. There, at one mean-value k-point, away from Γ, VASP relaxed 15 defect structures with PBEsol, and then, with r²SCAN, the best at each charge that the defect held. A relaxation stops, often at its first step in the second functional, once it is predicted to gain under 4 meV more in the first or 8 meV in the second, and that gain is counted. One that runs out of steps may have up to 50 meV left. The size correction (after Kumagai and Oba) uses a static permittivity of 27 to 28 by axis.", "An electron that might trap itself beside it wasn't sought. Only the nearest neighbours are listed, so longer bonds may be left out."], "values": {"host_band_gap_eV": 0.75, "stable_charges": [0], "transition_levels": []}, "structure": {"cell": {"a": 6.68, "c": 18.021}, "sites": [["Ba", "4a", 0.1765, 0.1765, 0], ["Ba", "8b", 0.0834, 0.3411, 0.386], ["Sn", "8b", 0.0851, 0.1723, 0.7974]], "relaxed_in": "r²SCAN", "starting_structure": "a calculated one from the Materials Project"}, "ground_state": {"method": "r²SCAN", "program": "our DFT code", "energy_above_hull_meV_per_atom": 0, "magnetic_order": "none"}, "notes_on_the_results": {"notes": ["VASP then ran HSE06 on one of the defect's structures and on the perfect cell, with the atoms held. Those are the states that were stable in r²SCAN or might become so, and the hybrid hasn't tested any other charge. The valence-band top is the perfect cell's highest level, moved by r²SCAN's step from its k-point to the true top, and the gap of 0.8 eV is HSE06's by our DFT code. These values leave out spin–orbit coupling, which narrows the ground state's gap by 0.03 eV.", "The defect is neutral at every Fermi level, with no level found in the gap. No positive state was found to be stable in the gap. No negative state was found to be stable in the gap.", "Counting from the valence-band top, the study from r²SCAN's energies, in the same gap, has no level in the gap.", "At a charge of 0, it has 1 Sn at 2.83 Å and 2 Ba at 3.45 to 3.48 Å, where Sn had 1 Sn at 2.97 Å and 2 Ba at 3.55 Å.", "The remaining notes are on the crystal's structure and ground state.", "At its size, the gap in r²SCAN is typically 20 to 40% too narrow, by our tests, and can be under half the real one."], "on_the_method": {"known_error": "This sort of defect wasn't checked systematically, but donors' levels deeper than 0.1 eV were 0.3 eV from measured ones on average, and anion vacancies' 0.5 eV."}}, "run_times": {"this_property": ["Our DFT code, r²SCAN single point (20 atoms, 16 k-points): 16 s on 4 vCPUs (Intel Xeon 6975P-C).", "Our DFT code, r²SCAN single point (20 atoms, 50 k-points): 36 s on 4 vCPUs (Intel Xeon 6975P-C).", "Our DFT code, HSE06 single point with band energies (20 atoms, 16 k-points, bands at 4 k-points): 4.9 min on 32 vCPUs (AMD EPYC).", "Our DFT code, r²SCAN single point with band energies (20 atoms, 36 k-points, bands at 4 k-points): 48 s on 4 vCPUs (Intel Xeon 6975P-C).", "Our DFT code, r²SCAN DFPT Γ-point phonons, permittivity and Born charges with their ground state (20 atoms, 50 k-points, further k-points of its own for the field's response): 5.9 min on 16 vCPUs (AMD EPYC).", "pydefect, finite-size charge corrections, 12 runs: 2 s each on 4 vCPUs (Intel Xeon), summing to 24 s.", "Its runs, timed or not, include those on the perfect crystal, and the semilocal search for the defect's structures."]}}